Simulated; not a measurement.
{"formula": "RbCrP2Se2S5", "space_group": "C2", "property": "effective masses", "method": {"name": "r²SCAN+rVV10 without spin–orbit coupling or phonons, as the bare bands' conductivity masses, averaged over each edge's carriers at 300 K", "program": "The DFT code and BoltzTraP2 26.3.1"}, "notes": ["A carrier's mass is the harmonic mean over directions.", "The distance to the next band is the least at one k-point, among the states within 0.1 eV of the edge.", "The moments are held in their order, which a real crystal may have lost at 300 K. Another order, even of nearly the same energy, can halve or double a heavy mass.", "Values are capped at 50 mₑ. A heavier mass is only rough, and the interpolation's noise can make it far too light.", "The remaining notes are on the crystal's structure and ground state.", "Without a U, the gap in r²SCAN+rVV10 of a compound with moments on an open d shell can be several times too narrow.", "r²SCAN+rVV10 can choose the wrong magnetic order, or give one to a crystal that really has none."], "caution": "Some of these results are doubtful; see the notes after them.", "structure": {"cell": {"a": 8.691, "b": 9.669, "c": 6.504, "beta": 99.92}, "sites": [["Rb", "2a", 0, 0, 0], ["Cr", "2b", 0, 0.5601, 0.5], ["P", "4c", 0.2006, 0.2166, 0.5776], ["Se", "4c", 0.1877, 0.7379, 0.6963], ["S", "2b", 0, 0.0855, 0.5], ["S", "4c", 0.1475, 0.3876, 0.7283], ["S", "4c", 0.1551, 0.5904, 0.2288]], "relaxed_in": "r²SCAN+rVV10", "starting_structure": "a calculated one from the Open Quantum Materials Database"}, "values": {"electron_mass_mₑ": 3.9, "electron_masses_by_direction_mₑ": {"along b": 1.4, "at 23° from the normal to the ab plane": 24, "at 11° from [10−1]": 42}, "electron_density_of_states_mass_mₑ": 6.2, "effective_density_of_conduction_states_at_300_K_per_cm3": 3.9e+20, "distance_to_the_next_conduction_band_of_its_spin_eV": 0.04, "hole_mass_mₑ": 4.2, "hole_masses_by_direction_mₑ": {"at 13° from the normal to the bc plane": 2.5, "at 13° from c": 3.2, "along b": "over 50"}, "hole_density_of_states_mass_mₑ": 4.4, "effective_density_of_valence_states_at_300_K_per_cm3": 2.3e+20, "distance_to_the_next_valence_band_of_its_spin_eV": 0.03}, "ground_state": {"method": "r²SCAN+rVV10", "program": "dft", "energy_above_hull_meV_per_atom": 0, "magnetic_order": "antiferromagnetic"}, "notes_on_the_results": {"notes": ["Holes: 2.52 mₑ at 13° from the normal to the bc plane, 3.25 at 13° from c and 71 along b, with a harmonic mean of 4.17. Their density-of-states mass, with all bands and valleys, is 4.40 mₑ. At the edge's own wavevector, the next band of its spin lies 0.25 eV lower. Among the states within 0.1 eV of the edge, that vertical distance falls to about 0.03 eV.", "The magnetic cell is twice as large as the crystal's primitive cell. That folds the bands, so the next band can be the same one, brought from another wavevector."], "on_the_method": {"known_error": "We have no test on magnets or on bands as narrow as its electrons' and holes', whose masses depend strongly on the functional, and whose real carriers often hop as small polarons."}}, "run_times": {"this_property": ["r²SCAN+rVV10 single point with band energies, 6 runs (22 atoms, 80 k-points, spin-polarised): from 46 s (bands at 40 k-points) to 5.2 min (bands at 320 k-points) on 16 vCPUs (Intel Xeon), summing to 16 min.", "BoltzTraP2, band interpolation and Boltzmann transport (22 atoms, 18 bands, 534 irreducible k-points): 6 s on 4 vCPUs (Intel Xeon).", "Together these used 4.3 vCPU-hours."]}}